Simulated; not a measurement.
{"material": "amorphous Ge₄₀Se₆₀", "nominal_atomic_percent": {"Ge": 40.0, "Se": 60.0}, "how_its_cells_were_made": "A learned potential (a NEP) cooled 6 melts of about 100 atoms (starting temperature 1200 K) at 0.7 K/ps, under 0.3 GPa, and another, PET-MAD, annealed them. VASP, in r²SCAN+rVV10 without spin, then relaxed each glass's atoms and volume at 0 K. The melts were cooled under a load, which was chosen to bring six trial glasses near their measured densities. So fast a quench leaves more disorder than a real glass has, and the composition may really crystallise or unmix.", "cell": "Number 4 of 6. One cell's values scatter about the glass's.", "atoms_in_the_cell": {"Ge": 40, "Se": 60}, "structure": {"method": "A learned potential's quench, last relaxed in r²SCAN+rVV10 by our DFT code.", "cubic_cell_side_angstrom": 14.224, "positions_angstrom": {"Ge": [[0.57, 9.61, 9.37], [4.29, 8.37, 7.8], [4.73, 6.45, 4.99], [5.58, 11.62, 7.15], [1.55, 8.96, 1.77], [1.72, 1.27, 3.21], [11.15, 6.9, 5.45], [4.51, 10.95, 0.95], [7.79, 0.46, 13.87], [10.69, 11.98, 10.56], [11.33, 4.48, 12.79], [9.95, 12.53, 2.62], [9.32, 7.54, 13.18], [0.69, 2.67, 0.06], [12.24, 3.59, 6.23], [12.56, 0.62, 1.89], [4.56, 3.57, 11.45], [6.85, 0.21, 6.18], [3.67, 10.3, 4.42], [0.27, 1.47, 6.65], [7.6, 13.54, 9.86], [8.51, 3.18, 10.24], [5.31, 13.69, 13.14], [11.61, 9.27, 7.95], [3.09, 2.3, 14.21], [13.49, 0.42, 10.22], [13.18, 9.83, 11.22], [8.32, 3.32, 6.72], [8.12, 4.7, 4.66], [12.94, 8.77, 13.47], [3.71, 9.49, 11.61], [7.17, 1.97, 2.94], [10.01, 13.34, 8.44], [13.86, 6.48, 13.87], [7.94, 4.23, 13.53], [7.47, 10.8, 12.47], [2.65, 5.0, 2.47], [0.49, 4.5, 12.56], [10.56, 10.39, 4.79], [2.24, 6.77, 10.42]], "Se": [[6.78, 3.35, 8.46], [14.16, 10.31, 0.65], [12.9, 3.81, 11.17], [4.5, 7.43, 10.18], [10.74, 9.02, 0.18], [9.41, 12.12, 12.65], [13.52, 10.65, 7.63], [12.32, 5.14, 4.43], [6.32, 9.81, 8.38], [5.9, 12.1, 11.12], [9.05, 1.01, 6.45], [6.86, 10.93, 0.54], [10.99, 9.37, 10.31], [7.16, 1.22, 11.24], [0.42, 13.89, 8.12], [11.21, 12.64, 4.67], [3.32, 11.54, 6.41], [5.74, 1.95, 5.21], [0.67, 6.73, 1.83], [6.05, 5.12, 3.49], [2.45, 5.81, 4.75], [11.02, 0.72, 9.97], [3.75, 8.7, 0.93], [0.55, 3.32, 2.44], [7.09, 4.91, 11.45], [1.97, 4.39, 10.61], [10.55, 6.34, 11.55], [11.57, 6.92, 7.8], [0.42, 13.65, 2.72], [12.25, 8.76, 4.45], [12.93, 12.25, 11.55], [3.87, 4.49, 13.68], [9.26, 3.3, 3.16], [10.45, 3.99, 7.72], [5.41, 8.72, 4.38], [13.34, 1.07, 13.76], [9.63, 10.08, 6.96], [3.88, 1.5, 2.09], [4.31, 12.07, 2.99], [11.54, 12.78, 0.9], [5.37, 6.19, 7.19], [5.64, 13.85, 8.26], [2.48, 10.84, 9.89], [7.94, 13.89, 2.43], [12.15, 5.14, 0.65], [0.87, 7.37, 8.61], [9.83, 2.78, 13.32], [7.06, 12.22, 5.39], [12.58, 1.49, 5.22], [3.35, 12.33, 13.68], [3.62, 1.08, 12.2], [1.44, 9.62, 4.04], [14.13, 3.62, 7.66], [9.03, 10.31, 3.01], [1.82, 7.95, 12.38], [6.57, 2.58, 0.3], [2.36, 1.51, 5.48], [8.31, 6.17, 0.64], [7.67, 8.58, 11.69], [8.84, 6.95, 4.93]]}}, "density": {"method": "The volume that VASP's r²SCAN+rVV10 gave after the learned potential's quench.", "known_error": "It was about 4% under the measured density in 32 chalcogenide glasses and films.", "g_per_cm3": 4.41}, "thermal_conductivity": {"method": "Calculated by the harmonic theory of Allen and Feldman, in r²SCAN+rVV10 without spin, by our plane-wave PAW DFT code. That relaxed the cell's atoms again at its volume, to 0.003 eV/Å, and found its force constants by perturbation theory, at 300 eV and Γ. They were interpolated to 4×4×4 wavevectors, with the long-ranged forces of the Born charges. A mode's diffusivity sums its couplings to the others by the heat flux, and we gave that sum's delta function a Gaussian's standard deviation of 0.41 meV, which is four spacings of the lower half of the modes. The modes have Bose–Einstein statistics, and the structure is frozen at every temperature. Anharmonicity, the long free paths of sound waves, any electrons' heat and a film's interfaces are left out.", "known_error": "It usually reads low, and it failed its check on changes. For about 35 chalcogenide glasses and films at room temperature, it gave a median of about 0.75 of the measured value, and 0.6 to 1.15 for eight in ten. Most bulk selenides read about 0.7, as did Ge₂Sb₂Te₅, the best-measured film, while one laboratory's films and two Te-rich glasses mostly read high. It followed the changes among bulk Ge–Ga–Se glasses, but among like tellurides it did worse than assuming none. Other temperatures are unchecked, and many such glasses soften or crystallise below 600 K.", "cautions": ["Some of these results are doubtful; see the notes after them."], "at_300_k_w_per_m_k": 0.184, "along_x_y_and_z_at_300_k_w_per_m_k": [0.175, 0.203, 0.175], "by_temperature_w_per_m_k": {"100 K": 0.162, "150 K": 0.175, "200 K": 0.18, "250 K": 0.183, "300 K": 0.184, "400 K": 0.186, "500 K": 0.187, "600 K": 0.187}, "notes_on_the_results": {"cautions": ["In this cell, some interpolated modes away from Γ are imaginary, and are left out."]}}, "dielectric_response": {"method": "Perturbation theory in r²SCAN+rVV10 by our DFT code, on one shifted k-point, with the ions' part from the harmonic modes at Γ. One soft mode can dominate that part in a cell.", "known_error": "These weren't checked against measurements, and defect levels in a quenched cell's gap can inflate them. In 99 chalcogenide cells the electronic constant was a median 6% above that of a method in VASP, and the static one 9%. In this cell, the program warned that the k-points may be too few for this response.", "electronic_dielectric_constant": 8.01, "static_dielectric_constant": 49.4, "mean_born_charges_e": {"Ge": 2.32, "Se": -1.55}}, "run_times": ["r²SCAN+rVV10 relaxation, perturbation theory with a field and Allen–Feldman sums in our DFT code (100 atoms): 1,134 s on 16 vCPUs (AMD EPYC)."]}